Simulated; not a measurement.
{"formula": "SrMgSi2P4", "space_group": "I-4", "property": "surface energy and band edges", "of": {"face": "(1 0 0)", "termination": "P, with P at 0.59 Å beneath it as cut"}, "method": {"name": "r²SCAN on a slab", "program": "dft"}, "notes": ["The cut isn't flat, but goes round some atoms.", "The slab is bare and stoichiometric. A learned potential (PET-OMat) chose its cut and starting positions, from which r²SCAN relaxed it, with its middle held.", "The remaining notes are on the crystal's structure and ground state.", "The gap in r²SCAN is typically 20 to 30% too narrow, by our tests."], "caution": "Some of these results are doubtful; see the notes after them.", "values": {"surface_energy_J_per_m2": null, "ionisation_energy_eV": null, "electron_affinity_eV": null}, "structure": {"cell": {"a": 6.425, "c": 8.398}, "sites": [["Sr", "2a", 0, 0, 0], ["Mg", "2c", 0, 0.5, 0.25], ["Si", "2b", 0, 0, 0.5], ["Si", "2d", 0, 0.5, 0.75], ["P", "8g", 0.1786, 0.229, 0.6436]], "relaxed_in": "r²SCAN", "starting_structure": "a calculated one from the Open Quantum Materials Database", "slab": {"atoms": 48, "thickness_A": 19.3, "surface_cell": {"a": 6.42, "b": 8.4, "gamma": 90.0}}}, "ground_state": {"method": "r²SCAN", "program": "dft", "energy_above_hull_meV_per_atom": 85, "magnetic_order": "none"}, "notes_on_the_results": {"notes": ["More than 3.5 Å below the face, neighbouring atoms move 0.6 Å against each other as the slab relaxes, so it may no longer be a piece of this crystal. So its figures are unreliable, and none is given as a value.", "The cut breaks 7.4 Mg–P (2.69 Å), 7.4 Sr–P (2.96 to 3.53 Å) and 3.7 Si–P (2.22 Å) bonds per nm², for the two new faces together."], "on_the_method": {"known_error": "None applies, since it gives no value."}}, "run_times": {"this_property": ["The learned potential PET-OMat, first guess at the structure, which DFT may not use (8 atoms): 7 s on 4 vCPUs (Intel Xeon).", "The learned potential PET-OMat, screening and relaxations of candidate slabs, 4 runs (at most 128 atoms): from 48 s (1 face) to 4.7 min (13 faces) on 16 vCPUs, summing to 8.8 min.", "r²SCAN single point, 19 runs: from 9 s (32 atoms, 6 k-points, cell with vacuum) to 5.8 min (96 atoms, 27 k-points, cell with vacuum) on 16 vCPUs, summing to 15 min.", "r²SCAN single point, 9 runs: from 13 s (8 atoms, 80 k-points) to 36 s (32 atoms, 6 k-points, cell with vacuum) on 4 vCPUs (Intel Xeon), summing to 3.8 min.", "r²SCAN relaxation in a fixed cell, 8 runs (cell with vacuum): from 14 s (24 atoms, 9 k-points, 5 steps) to 58 s (40 atoms, 9 k-points, 8 steps) on 16 vCPUs, summing to 3.5 min.", "r²SCAN single point with band energies, 4 runs (cell with vacuum): from 33 s (48 atoms, 20 k-points, bands at 16 k-points) to 69 s (48 atoms, 12 k-points, bands at 16 k-points) on 16 vCPUs, summing to 3.4 min.", "r²SCAN single point with band energies (8 atoms, 4×4×4 k-mesh, bands at 1 k-point): 7 s on 4 vCPUs (Intel Xeon).", "HSE06 single point with band energies (8 atoms, 4×4×4 k-mesh, bands at 3 k-points): 12 s on 16 vCPUs (AMD EPYC).", "HSE06 single point, 3 runs (cell with vacuum): from 11 s (24 atoms, 4 k-points) to 1.7 min (32 atoms, 6 k-points) on 16 vCPUs, summing to 2.7 min.", "Together these used 9.2 vCPU-hours.", "These runs were for 6 cuts of its faces together."]}}